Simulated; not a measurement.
{"formula": "Au7Ga3", "space_group": "P6_3mc", "property": "relaxed structure and formation energy", "method": {"name": "r²SCAN", "program": "dft", "known_error": "On alloys and other crystals with few anions or none in our tests, it missed measured formation enthalpies by 0.05 eV per atom and volumes by 1.5% on average. Its competing phases and elements may have used any of our builds. Put on one zero, their energies agreed within 0.13 meV per atom in nine of ten, but about one magnetic run in fifty ended in another state."}, "notes": ["A learned potential took the relaxation's first steps, and DFT finished it. No distortion of lower symmetry was looked for, except any that an order of spins or orbitals brings, so the crystal may be unstable against one.", "The values with spin–orbit coupling rest on a further run, with no atom moved. All the others leave it out.", "The hull is built from a list of measured and predicted phases of these elements, in the same method. Most of those were relaxed by a learned potential and then loosely by DFT, which in a few left the potential's cell as it was.", "In our tests the cohesive energies of 22 transition metals missed by 0.4 eV per atom on average, and a compound carries its elements' errors in proportion.", "The states at the Fermi level are averaged over about 0.1 eV.", "A label such as Au1 counts that element's sites, in the structure's order.", "The formation energy is relative to fcc Au and α-Ga.", "Our list of phases has no other structure of this formula, so none was compared."], "values": {"formation_energy_eV_per_atom": -0.113, "energy_above_hull_meV_per_atom": 27, "cohesive_energy_eV_per_atom": 3.36, "band_gap_eV": 0.0, "states_at_fermi_level_per_eV_per_atom": 0.29, "unenhanced_sommerfeld_coefficient_mJ_per_K2_per_mol_of_atoms": 0.68, "density_g_per_cm3": 14.69, "volume_Å3_per_atom": 17.95, "magnetic_order": "none", "formation_energy_with_spin_orbit_eV_per_atom": -0.117, "band_gap_with_spin_orbit_eV": 0.0, "states_at_fermi_level_with_spin_orbit_per_eV_per_atom": 0.29, "dimensions_of_bonding": 3, "is_polar": true, "nearest_neighbours_Å": {"Au–Ga": 2.62}, "neighbours": {"Au1": "3 Ga at 2.62 Å and 6 Au (3 at 2.86 and 3 at 3.02 Å)", "Au2": "3 Ga (1 at 2.65 and 2 at 2.66 Å) and 8 Au (2 at 2.80, 2 at 2.82 and 4 at 3.37 Å)", "Au3": "4 Ga at 2.74 Å and 8 Au at 2.82 to 3.34 Å", "Ga": "8 Au at 2.62 to 2.74 Å"}, "shortest_distances_of_other_pairs_Å": {"Ga–Ga": 3.24}, "lowest_mixture_of_other_formulas": [{"formula": "Au3Ga2", "space_group": "Pnma", "share_of_atoms": 0.75, "formation_energy_eV_per_atom": -0.187, "structure_is_from": "Alexandria"}, {"formula": "Au", "share_of_atoms": 0.25}], "energy_above_that_mixture_meV_per_atom": 27}, "structure": {"cell": {"a": 8.372, "c": 5.913}, "sites": [["Au", "2b", "1/3", "2/3", 0], ["Au", "6c", 0.1113, 0.8887, 0.3042], ["Au", "6c", 0.4664, 0.5336, 0.3575], ["Ga", "6c", 0.2042, 0.7958, 0.69]], "relaxed_in": "r²SCAN", "before_relaxation": {"source": "a calculated one from the Alexandria database", "space_group": "P6_3mc", "cell": {"a": 8.627, "c": 5.72}, "sites": [["Au", "2b", "1/3", "2/3", 0], ["Au", "6c", 0.1108, 0.8892, 0.2876], ["Au", "6c", 0.4691, 0.5309, 0.3502], ["Ga", "6c", 0.2036, 0.7964, 0.686]]}}, "notes_on_the_results": {"notes": ["The relaxed crystal is itself among the listed phases, one from Alexandria.", "No lower state came from starting with parallel spins."]}, "run_times": {"relaxation_and_ground_state": ["The learned potential PET-MAD, first guess at the structure, which DFT may not use (20 atoms): 11 s on 4 vCPUs (AMD EPYC).", "r²SCAN single point, 2 runs (20 atoms): 32 s (150 k-points, light settings) and 44 s (36 k-points, spin-polarised) on 4 vCPUs (Intel Xeon).", "r²SCAN single point, 3 runs (20 atoms): from 24 s to 41 s (both of those: 150 k-points, spin-polarised, light settings) on 16 vCPUs (Intel Xeon), summing to 98 s.", "r²SCAN relaxation, 2 runs (20 atoms, 6 steps): 27 s (175 k-points) and 50 s (324 k-points) on 16 vCPUs (Intel Xeon).", "r²SCAN single point with band energies (20 atoms, 175 k-points, bands at 78 k-points): 39 s on 16 vCPUs (Intel Xeon).", "r²SCAN single point with density of states (20 atoms, 80 k-points, 640-point k-mesh for the density of states): 34 s on 16 vCPUs (Intel Xeon).", "r²SCAN+SOC single point with density of states (20 atoms, 80 k-points, 640-point k-mesh for the density of states): 59 s on 16 vCPUs (AMD EPYC).", "Together these used 88 vCPU-minutes."]}}